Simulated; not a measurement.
{"formula": "Ti3RhIr2", "space_group": "Cmmm", "property": "Mössbauer parameters", "of": {"nucleus": "193Ir"}, "method": {"name": "r²SCAN", "program": "dft", "known_error": "These runs use's own PAW data, which differ from the ground state's."}, "notes": ["Spin–orbit coupling is left out, which can move the gradients at and beside Ir. In our tests it moved some heavy elements' by next to nothing, and Bi's in Bi₂Se₃ by over half."], "values": {"sites": {"Ir1": {"isomer_shift_mm_per_s": 1.67, "quadrupole_splitting_mm_per_s": 1.74, "Vzz_1e21_V_per_m2": 11.3, "asymmetry": 0.04, "Vzz_axis": "along c"}, "Ir2": {"isomer_shift_mm_per_s": 1.32, "quadrupole_splitting_mm_per_s": 0.7, "Vzz_1e21_V_per_m2": 4.57, "asymmetry": 0.04, "Vzz_axis": "along c"}, "Ir3": {"isomer_shift_mm_per_s": 1.36, "quadrupole_splitting_mm_per_s": 0.4, "Vzz_1e21_V_per_m2": 2.58, "asymmetry": 0.02, "Vzz_axis": "along c"}}, "mean_isomer_shift_mm_per_s": 1.43}, "structure": {"cell": {"a": 4.143, "b": 12.43, "c": 6.901}, "sites": [["Ti", "4k", 0, 0, 0.2491], ["Ti", "8n", 0, 0.3336, 0.2495], ["Rh", "4i", 0, 0.1676, 0], ["Ir", "2b", 0.5, 0, 0], ["Ir", "2c", 0.5, 0, 0.5], ["Ir", "4j", 0, 0.1665, 0.5]], "relaxed_in": "r²SCAN", "starting_structure": "a calculated one from the Alexandria database"}, "ground_state": {"method": "r²SCAN", "program": "dft", "energy_above_hull_meV_per_atom": 26, "magnetic_order": "none"}, "notes_on_the_results": {"notes": ["The parameters are for atoms at rest. Velocities are for the γ ray of 73 keV. The splitting has the sign of eQVzz, for the ground level's tabulated quadrupole moment Q of +751 mb (Stone, IAEA, INDC(NDS)-0833, 2021). A site's number counts its element's sites in the structure's order.", "By Löwdin's projections in the DFT code, Ir1's d orbitals hold 8.02 electrons, and dxy + dx²−y² − (dxz + dyz)/2 − dz² is −0.05, with z along the axis of Vzz; Ir2's d orbitals hold 7.99 electrons, and dxy + dx²−y² − (dxz + dyz)/2 − dz² is −0.10, with z along the axis of Vzz; Ir3's d orbitals hold 7.98 electrons, and dxy + dx²−y² − (dxz + dyz)/2 − dz² is −0.08, with z along the axis of Vzz. These counts move charge from anions to cations, so they compare only between sites with like neighbours, and to about 0.03 electron. A positive imbalance makes Vzz more positive, but uneven p orbitals, which aren't counted, often outweigh it.", "The isomer shift is against Ir metal, from the density at the nucleus by a straight line that is fitted to the measured shifts of 7 sites. So few sites make the known error itself unsure, and five of them are complex ions, which we calculated in salts of our own choice."]}, "run_times": {"this_property": ["r²SCAN single point with electric field gradients (12 atoms, 1,050 k-points): 2.4 min on 4 vCPUs (Intel Xeon).", "r²SCAN single point with electric field gradients on a coarser k-mesh as a check (12 atoms, 480 k-points): 56 s on 4 vCPUs (Intel Xeon).", "r²SCAN single point (12 atoms, 480 k-points): 57 s on 4 vCPUs (AMD EPYC).", "Together these used 17 vCPU-minutes."]}}